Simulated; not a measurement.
{"conductor": "MoSi2 (C11b)", "boundary": "(112)[1-10] symmetric tilt boundary", "disorientation_deg": 60, "guest": "Sn in place of Si", "series": ["The resistance that guests add to the (112)[1-10] symmetric tilt boundary of MoSi2 (C11b)", "The resistance that Sn adds to conductors' grain boundaries"], "method": "Landauer transmission at zero bias between two semi-infinite perfect crystals, from plane-wave PAW DFT in our DFT code, in r²SCAN, PBEsol and LAK (the meta-GGA of Lebeda, Aschebrock and Kümmel), all on one structure. The junction's potential comes from a slab of 428 atoms, with about 25 Å or more of each crystal, k-points that span 38 Å or more, a Gaussian smearing of 0.1 eV and no search for lower electronic states. Each crystal's potential comes from a bulk run of its own. The plane waves fade out smoothly around 450 eV in r²SCAN, 300 eV in PBEsol and 570 eV in LAK. The conductance per area, G, is averaged over the electrons' energies at 300 K, with the atoms at rest, and is summed over 775 inequivalent k-points in r²SCAN, which the program refined. With G₁ and G₂ the perfect crystals' ballistic conductances, the specific resistance is 1/G − (1/G₁ + 1/G₂)/2, a formula that takes the arriving electrons' directions to be randomised. 1 fΩ m² is 10⁻¹⁵ Ω m². Those sizes and methods are of the cell with 1.22 guests per nm². The clean boundary has the same cutoffs, in its own repeat.", "structure_found_by": "The clean boundary is flat, ordered and at 0 K. 1,605 trials on interatomic potentials, ranked by the learned potential PET-MAD, proposed its forms, at the crystal's own composition. r²SCAN relaxed the best in a periodic bicrystal, whose boundaries are about 14 Å apart, and this is the lowest that ended soundly, or the simplest that ties with it. It was then set between two perfect crystals at r²SCAN's lattice, which were held at the offset of that bicrystal's grains, and r²SCAN relaxed the 21 Å between them again, in a slab with about 7 Å or more of each. At 1.22 guests per nm², a learned potential proposed the guest's sites, r²SCAN relaxed 4 of them, and the lowest sound one was taken. Every cell was relaxed as a bicrystal with guests at one of its two boundaries, whose grains could part and slide, and then between perfect crystals as the clean one was. The guests are an ordered array, and not a random one. The dilute guest had no moment over 0.1 μB, so no cell has spin.", "tests": "On 15 ordered grain boundaries in 11 conductors, 25 Å of each crystal in the slab changed the resistance by at most 0.5%. Relaxing a region about 10 Å thicker around each of those boundaries changed its resistance by at most 2%. As a second code, SIESTA with TBtrans repeated 200 of our smaller ordered boundaries in PBEsol, on the same structures and by the same formula. Of those, 95 had a guest, and 183 were drawn at random. It gave no result on 2 more. Our DFT code's whole resistance differed from SIESTA's by a median 1.3%, and by at most 20%. In seven null tests, in which the guest was the host's own atom in a shaken supercell, the resistance came within 1.5% of the clean boundary's, and our margin for a real change is twice that. Without the refined run, what the guests add in the main method moved by a median 0.2% of the clean boundary's resistance, and by at most 3%, in 51 cells of 19 cases. A null test at copper's coherent twin was then 3.6% off, so without that run the margin is 7% at a boundary that reflects under a tenth. None of those 51 cells was of this crystal.", "lab_check": "We found no usable measurement of what a known amount of an impurity adds to a boundary's resistance. On elemental metals' clean boundaries this method missed its lab check, as in earlier studies, since real polycrystals resisted up to several times as much.", "the_dilute_site": {"about": "In r²SCAN, PBEsol and RPBE, on r²SCAN's structures, scaled to each method's lattice, at a fixed length and at 0 K. A negative energy favours the boundary over the guest's lowest such site in the bulk. This crystal's defects settle slowly with the cell, but for Si sites at this twin the errors of the bulk's cell and of the boundary's mostly cancel. In 20 tests, twice the area moved such an energy by about 0.04 eV on average (3 to 6% of the mean size), and by 0.2 eV at most. The lab check above isn't of these energies.", "sort": "in place of Si", "distance_from_the_boundary's_plane_A": 0.0, "segregation_energy_eV": {"r²SCAN": -0.81, "PBEsol": -0.92, "RPBE": -0.87}}, "by_coverage": [{"guests_per_nm2": 1.22, "guests'_spacing_along_their_rows_and_between_those_A": [9.1, 9.1], "doubts": ["Some of these results are doubtful; see the notes after them."], "results": {"r²SCAN": {"specific_resistance_fOhm_m2": 11.1, "conductance_per_fOhm_m2": 0.05329, "perfect_crystal's_ballistic_conductance_per_fOhm_m2": 0.13, "percent_of_channels_reflected": 58.9, "program's_estimate_of_the_k_sum's_error_in_the_conductance_percent": 1.0}, "PBEsol": {"specific_resistance_fOhm_m2": 9.62, "conductance_per_fOhm_m2": 0.06042, "perfect_crystal's_ballistic_conductance_per_fOhm_m2": 0.144, "percent_of_channels_reflected": 58.1, "program's_estimate_of_the_k_sum's_error_in_the_conductance_percent": 0.9}, "LAK": {"specific_resistance_fOhm_m2": 12.9, "conductance_per_fOhm_m2": 0.04643, "perfect_crystal's_ballistic_conductance_per_fOhm_m2": 0.116, "percent_of_channels_reflected": 60.1, "program's_estimate_of_the_k_sum's_error_in_the_conductance_percent": 0.9}}, "clean_boundary's_specific_resistance_fOhm_m2": {"r²SCAN": 14.8, "PBEsol": 13.7, "LAK": 16.4}, "added_resistance_fOhm_m2": {"r²SCAN": -3.8, "PBEsol": -4.1, "LAK": -3.4}, "added_as_percent_of_the_clean": {"r²SCAN": -25, "PBEsol": -30, "LAK": -21}, "agreement": "All 3 methods with a value have it lower the resistance, by 21% to 30%.", "in_r²SCAN": {"guest's_neighbours_within_1.25_times_its_shortest_bonds_A": {"Si": [2.59, 2.76, 2.76, 2.76, 2.76], "Mo": [2.77, 2.77, 2.97, 2.97]}, "widening_over_the_clean_boundary_A": 0.03, "grains'_slide_from_the_start_A": 0.0, "largest_change_in_a_distance_under_3.5_A_from_the_start_A": 0.01, "guest's_Bader_charge_e": 0.33}, "notes_on_the_results": {"doubts": ["In r²SCAN and PBEsol and LAK this cell or the clean one lacks the second, refined self-consistent run, so their difference is less sure.", "That matters more in this crystal. ", "In the transmission's longer slab r²SCAN leaves a force of 0.10 eV/Å on a relaxed atom.", "In r²SCAN, PBEsol and LAK: a crystal has few channels. "]}}], "the_boundary": {"about": "In r²SCAN, for the clean boundary in the periodic bicrystal. A bond joins unlike atoms within 3.28 Å. An atom is disturbed if its neighbours lie, as a root mean square, over a tenth of the shortest bond from their places in either grain.", "lattice_constants_A": [3.202, 3.202, 7.818], "energy_J_m2": 1.623, "excess_volume_A3_per_A2": 0.39, "repeat's_area_A2": 20.5, "the_boundary's_plane_is": "a mirror", "disturbed_atoms_per_nm2": 34.2, "net_bonds_missing_per_nm2": 9.8, "shortest_distances_A": {"bicrystal": {"Mo–Mo": 3.16, "Mo–Si": 2.44, "Si–Si": 2.26}, "bulk": {"Mo–Mo": 3.2, "Mo–Si": 2.6, "Si–Si": 2.58}}}, "structure_at_1.22_guests_per_nm2": {"guest's_place_among_the_atoms_between_counted_from_0": 64, "repeat_in_the_plane_A": [[9.056, 0.0, 0.0], [4.528, 9.0347, 0.0]], "lower_crystal": {"fills_the_heights_below_A": 3.788, "vectors_A": [[0.0, 4.5174, 0.0], [-4.528, 0.0, 0.0], [2.264, 1.1347, 1.9591]], "atoms_A": [["Mo", 7.922, 8.469, 6.07], ["Si", 7.922, 6.201, 7.384], ["Si", 7.922, 3.972, 8.674]]}, "atoms_between_A": [["Mo", 5.658, 7.332, 4.111], ["Mo", 10.186, 7.332, 4.112], ["Mo", 10.186, 2.815, 4.114], ["Mo", 5.658, 2.815, 4.111], ["Si", 3.393, 1.698, 4.753], ["Si", 7.922, 1.698, 4.753], ["Si", 3.393, 6.216, 4.751], ["Si", 7.922, 6.216, 4.751], ["Si", 5.658, 5.061, 5.419], ["Si", 10.186, 5.061, 5.419], ["Si", 1.13, 0.546, 5.427], ["Si", 5.658, 0.543, 5.418], ["Mo", 7.92, 8.466, 6.073], ["Mo", 12.451, 8.466, 6.073], ["Mo", 3.394, 3.945, 6.074], ["Mo", 7.922, 3.945, 6.074], ["Si", 5.658, 2.827, 6.71], ["Si", 10.186, 2.831, 6.72], ["Si", 5.658, 7.35, 6.702], ["Si", 10.186, 7.349, 6.714], ["Si", 7.924, 6.198, 7.392], ["Si", 3.392, 6.198, 7.392], ["Si", 3.393, 1.676, 7.394], ["Si", 7.923, 1.676, 7.394], ["Mo", 5.658, 5.075, 8.009], ["Mo", 5.658, 0.56, 8.013], ["Mo", 10.186, 5.078, 8.013], ["Mo", 1.13, 0.564, 8.039], ["Si", 3.393, 3.963, 8.682], ["Si", 7.923, 3.963, 8.682], ["Si", 7.922, 8.486, 8.694], ["Si", 12.45, 8.486, 8.694], ["Si", 5.658, 7.328, 9.284], ["Si", 5.658, 2.814, 9.355], ["Si", 10.186, 7.328, 9.355], ["Si", 10.186, 2.802, 9.369], ["Mo", 7.922, 6.217, 10.001], ["Mo", 3.393, 6.217, 10.001], ["Mo", 3.393, 1.694, 10.021], ["Mo", 7.923, 1.694, 10.021], ["Si", 5.658, 0.547, 10.538], ["Si", 10.186, 5.073, 10.545], ["Si", 5.658, 5.089, 10.556], ["Si", 1.13, 0.572, 10.669], ["Si", 3.391, 3.96, 11.342], ["Si", 7.925, 3.96, 11.342], ["Si", 7.902, 8.485, 11.367], ["Si", 12.47, 8.485, 11.367], ["Mo", 5.658, 7.263, 11.849], ["Mo", 5.658, 2.822, 11.883], ["Mo", 10.186, 7.335, 11.897], ["Mo", 10.186, 2.868, 11.91], ["Si", 3.434, 1.766, 12.704], ["Si", 7.882, 1.766, 12.704], ["Si", 7.974, 6.268, 12.724], ["Si", 3.342, 6.268, 12.724], ["Si", 5.658, 0.501, 12.961], ["Si", 5.658, 4.995, 12.975], ["Si", 10.186, 5.026, 12.984], ["Mo", 8.046, 8.462, 14.114], ["Mo", 3.394, 4.005, 14.114], ["Si", 5.657, 7.63, 14.114], ["Mo", 7.922, 4.005, 14.114], ["Mo", 12.325, 8.462, 14.114], ["Sn", 1.13, 1.189, 14.114], ["Si", 10.186, 5.025, 15.244], ["Si", 5.658, 4.994, 15.253], ["Si", 5.658, 0.5, 15.267], ["Si", 7.974, 6.267, 15.504], ["Si", 3.342, 6.267, 15.504], ["Si", 3.434, 1.765, 15.524], ["Si", 7.882, 1.765, 15.524], ["Mo", 10.186, 2.867, 16.318], ["Mo", 10.186, 7.334, 16.331], ["Mo", 5.658, 2.821, 16.345], ["Mo", 5.658, 7.263, 16.378], ["Si", 7.902, 8.485, 16.861], ["Si", 12.47, 8.485, 16.861], ["Si", 3.391, 3.959, 16.886], ["Si", 7.925, 3.959, 16.886], ["Si", 1.13, 0.571, 17.558], ["Si", 5.658, 5.088, 17.671], ["Si", 10.186, 5.071, 17.683], ["Si", 5.658, 0.546, 17.689], ["Mo", 3.393, 1.693, 18.207], ["Mo", 7.922, 1.693, 18.207], ["Mo", 7.922, 6.216, 18.227], ["Mo", 3.393, 6.216, 18.227], ["Si", 10.186, 2.801, 18.859], ["Si", 5.658, 2.813, 18.873], ["Si", 10.186, 7.327, 18.873], ["Si", 5.658, 7.327, 18.944], ["Si", 7.922, 8.485, 19.534], ["Si", 12.45, 8.485, 19.534], ["Si", 3.393, 3.963, 19.546], ["Si", 7.923, 3.963, 19.546], ["Mo", 1.13, 0.563, 20.189], ["Mo", 5.658, 0.559, 20.214], ["Mo", 10.186, 5.077, 20.215], ["Mo", 5.658, 5.074, 20.219], ["Si", 3.393, 1.675, 20.834], ["Si", 7.922, 1.675, 20.834], ["Si", 7.924, 6.197, 20.836], ["Si", 3.392, 6.197, 20.836], ["Si", 5.658, 2.826, 21.518], ["Si", 10.186, 2.83, 21.508], ["Si", 10.186, 7.348, 21.514], ["Si", 5.658, 7.35, 21.526], ["Mo", 7.92, 8.465, 22.155], ["Mo", 12.451, 8.465, 22.155], ["Mo", 7.922, 3.944, 22.153], ["Mo", 3.393, 3.944, 22.153], ["Si", 5.658, 5.06, 22.809], ["Si", 10.186, 5.06, 22.808], ["Si", 5.658, 0.542, 22.809], ["Si", 1.13, 0.545, 22.801], ["Si", 3.393, 1.697, 23.475], ["Si", 7.922, 1.697, 23.475], ["Si", 7.922, 6.215, 23.477], ["Si", 3.393, 6.215, 23.477], ["Mo", 5.658, 7.331, 24.117], ["Mo", 10.186, 7.331, 24.116], ["Mo", 5.658, 2.814, 24.117], ["Mo", 10.186, 2.814, 24.114]], "upper_crystal": {"fills_the_heights_above_A": 24.439, "vectors_A": [[0.0, -4.5174, 0.0], [4.528, 0.0, 0.0], [-2.264, -1.1347, 1.9591]], "atoms_A": [["Mo", 7.922, 1.703, 18.239], ["Si", 7.922, 3.971, 19.553], ["Si", 7.922, 6.2, 20.844]]}}, "run_times": ["r²SCAN relaxation between two leads, in our DFT code (53 atoms): 12 s on one H200.", "r²SCAN relaxation of a bicrystal and its third vector, in our DFT code (168 atoms): 315 s on 32 vCPUs (Intel Xeon).", "r²SCAN relaxation of a bicrystal and its third vector, in our DFT code (168 atoms): 9 s on one H200.", "r²SCAN relaxation between two leads, in our DFT code (212 atoms): 517 s on 32 vCPUs (Intel Xeon).", "r²SCAN transmission in our DFT code (428 atoms): 1,110 s on one H100.", "PBEsol transmission in our DFT code (428 atoms): 1,014 s on one H100.", "LAK transmission in our DFT code (428 atoms): 1,895 s on one H100.", "r²SCAN transmission in our DFT code (107 atoms): 742 s on 32 vCPUs (Intel Xeon).", "PBEsol transmission in our DFT code (107 atoms): 229 s on 32 vCPUs (AMD EPYC).", "LAK transmission in our DFT code (107 atoms): 1,507 s on 32 vCPUs (Intel Xeon)."]}